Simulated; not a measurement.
{"formula": "FrMn5Se8", "space_group": "C2/m", "property": "relaxed structure and formation energy", "method": {"name": "r²SCAN", "program": "dft", "known_error": "On magnetic metals in our tests, it missed measured formation enthalpies by 0.08 eV per atom and volumes by 2% on average."}, "notes": ["DFT took every step of the relaxation. No distortion of lower symmetry was looked for, except any that an order of spins or orbitals brings, so the crystal may be unstable against one.", "The values with spin–orbit coupling rest on a further run, with no atom moved and the spins started along c. All the others leave it out.", "The hull is built from a list of measured and predicted phases of these elements, in the same method. Most of those were relaxed by a learned potential and then loosely by DFT, which in a few left the potential's cell as it was.", "The states at the Fermi level are averaged over about 0.1 eV.", "A label such as Mn1 counts that element's sites, in the structure's order.", "Our list of phases has no other structure of this formula, so none was compared.", "Nearly all the compounds of Fr from which the hull is built are copies of like elements' compounds, so a missing competing phase is likelier than usual.", "Francium has no stable isotope, so this crystal is radioactive.", "Without a U, r²SCAN can turn an insulating sulfide or selenide with moments into a metal, as r²SCAN did GaV₄S₈ in our tests, though most such metals had no gap in HSE06 either.", "r²SCAN can give a metal moments that are too large, or that the real one lacks, and can choose the wrong order.", "r²SCAN's large moments on Mn made several metals' volumes over 5% too large in our tests."], "values": {"formation_energy_eV_per_atom": -0.86, "energy_above_hull_meV_per_atom": 22, "band_gap_eV": 0.0, "states_at_fermi_level_per_eV_per_atom": 0.5, "unenhanced_sommerfeld_coefficient_mJ_per_K2_per_mol_of_atoms": 1.17, "density_g_per_cm3": 5.72, "volume_Å3_per_atom": 23.42, "magnetic_order": "ferromagnetic", "kind_of_order_is_decided_in_this_method": true, "net_moment_μB_per_formula_unit": 20.0, "formation_energy_with_spin_orbit_eV_per_atom": -0.86, "band_gap_with_spin_orbit_eV": 0.0, "states_at_fermi_level_with_spin_orbit_per_eV_per_atom": 0.5, "dimensions_of_bonding": 3, "is_polar": false, "nearest_neighbours_Å": {"Mn–Se": 2.51, "Fr–Se": 3.7}, "neighbours": {"Fr": "10 Se (4 at 3.70, 4 at 3.78 and 2 at 3.83 Å) and 2 Fr at 3.78 Å", "Mn1": "6 Se (2 at 2.51 and 4 at 2.58 Å) [MnSe₆ octahedron, angles 86 to 94°]", "Mn2 and Mn3": "6 Se at 2.54 to 2.73 Å [MnSe₆ octahedron, angles 86 to 96°]", "Se1": "4 Mn (3 at 2.58 and 1 at 2.68 Å) and 1 Fr at 3.83 Å", "Se2": "5 Mn (1 at 2.60, 2 at 2.70 and 2 at 2.73 Å)", "Se3 and Se4": "3 Mn at 2.51 to 2.54 Å and 2 Fr at 3.70 to 3.78 Å"}, "shortest_distances_of_other_pairs_Å": {"Mn–Mn": 3.21}, "lowest_mixture_of_other_formulas": [{"formula": "MnSe2", "space_group": "P-3m1", "share_of_atoms": 0.536, "formation_energy_eV_per_atom": -0.675, "structure_is_by_analogy": true}, {"formula": "Fr2Mn3Se4", "space_group": "Ibam", "share_of_atoms": 0.321, "formation_energy_eV_per_atom": -1.2, "structure_is_by_analogy": true}, {"formula": "MnSe", "space_group": "F-43m", "share_of_atoms": 0.143, "formation_energy_eV_per_atom": -0.94, "structure_is_from": "the Materials Project"}], "energy_above_that_mixture_meV_per_atom": 22}, "structure": {"cell": {"a": 19.183, "b": 3.779, "c": 9.355, "beta": 104.74}, "sites": [["Fr", "2a", 0, 0, 0], ["Mn", "2d", 0, 0.5, 0.5], ["Mn", "4i", 0.1601, 0, 0.4843], ["Mn", "4i", 0.206, 0, 0.8395], ["Se", "4i", 0.0737, 0, 0.6556], ["Se", "4i", 0.2601, 0, 0.342], ["Se", "4i", 0.3312, 0, 0.0134], ["Se", "4i", 0.4135, 0, 0.6617]], "relaxed_in": "r²SCAN", "before_relaxation": {"source": "a guess, made by putting other elements into another crystal's structure, with its cell estimated from like compounds, by learned potentials and a fit to DFT's volumes", "space_group": "C2/m", "cell": {"a": 19.217, "b": 3.752, "c": 9.313, "beta": 104.58}, "sites": [["Fr", "2a", 0, 0, 0], ["Mn", "2d", 0, 0.5, 0.5], ["Mn", "4i", 0.1588, 0, 0.4844], ["Mn", "4i", 0.2058, 0, 0.8434], ["Se", "4i", 0.073, 0, 0.6596], ["Se", "4i", 0.2608, 0, 0.3411], ["Se", "4i", 0.3331, 0, 0.0095], ["Se", "4i", 0.4137, 0, 0.6647]]}}, "notes_on_the_results": {"notes": ["Through its 6 Se, Mn1 shares edges with 6 Mn, and corners with 4 Mn (Mn–Se–Mn 131°). Through its 6 Se, Mn2 shares a face with 1 Mn, edges with 6 Mn, and corners with 4 Mn (Mn–Se–Mn 130 to 132°). Through its 6 Se, Mn3 shares a face with 1 Mn, edges with 4 Mn, and corners with 6 Mn (Mn–Se–Mn 130 to 132°). That count leaves out Fr.", "The formation energy is relative to bcc Fr (a calculated form, as the solid has never been made), antiferromagnetic δ-Mn (lower in r²SCAN than its usual form) and trigonal Se.", "The MnSe₂ in the mixture lies 46 meV per atom below a measured form, which is in space group Pa-3 (COD 1010097).", "The MnSe in the mixture lies 40 meV per atom below its usual form, which is in space group Fm-3m (COD 1541251).", "The relaxed crystal is itself among the listed phases, one built by analogy with a form of CsCr₅Se₈."]}, "run_times": {"relaxation_and_ground_state": ["r²SCAN single point (14 atoms, 36 k-points, spin-polarised): 1.7 min on 4 vCPUs (Intel Xeon).", "r²SCAN single point, 34 runs (spin-polarised): from 22 s (14 atoms, 150 k-points, light settings) to 17 min (56 atoms, 60 k-points, light settings) on 16 vCPUs, summing to 86 min.", "r²SCAN relaxation, 3 runs (spin-polarised): from 5.5 min (14 atoms, 144 k-points, 7 steps) to 20 min (28 atoms, 72 k-points, 9 steps) on 16 vCPUs (Intel Xeon), summing to 34 min.", "r²SCAN single point with band energies, 3 runs (14 atoms, 432 k-points, spin-polarised): from 4.3 min (bands at 43 k-points) to 8.7 min (bands at 204 k-points) on 16 vCPUs (Intel Xeon), summing to 18 min.", "r²SCAN single point with density of states (14 atoms, 60 k-points, 480-point k-mesh for the density of states, spin-polarised): 71 s on 16 vCPUs (Intel Xeon).", "r²SCAN+SOC single point with density of states (14 atoms, 60 k-points, 480-point k-mesh for the density of states): 17 min on 16 vCPUs (Intel Xeon).", "Together these used 42 vCPU-hours."]}}